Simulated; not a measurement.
{"formula": "CsK2Sb", "space_group": "Fm-3m", "property": "point defect", "of": {"defect": "interstitial K"}, "method": {"name": "r²SCAN+rVV10 supercell at one k-point, searched from several starting structures in PBEsol, corrected for its size, and set against HSE06's band edges", "program": "VASP 6.6.1, with our DFT code for the band edges and the permittivity, and pydefect 0.10.1 for the correction"}, "notes": ["Charges from +1 to −1 were calculated, in a supercell of 48 atoms whose images lie 12.1 Å apart. There, at one mean-value k-point, away from Γ, VASP relaxed five defect structures with PBEsol, and then, with r²SCAN+rVV10, the best at each charge that the defect held. A relaxation stops, often at its first step in the second functional, once it is predicted to gain under 4 meV more in the first or 8 meV in the second, and that gain is counted. One that runs out of steps may have up to 50 meV left. The size correction (after Kumagai and Oba) uses a static permittivity of 13.3.", "Only its likeliest places were calculated, so a lower one may have been missed. Only the nearest neighbours are listed, so longer bonds may be left out.", "The remaining notes are on the crystal's structure and ground state.", "The gap in r²SCAN+rVV10 is typically 20 to 30% too narrow, by our tests.", "With spin–orbit coupling a gap in r²SCAN+rVV10 is usually too narrow, so it needn't be nearer the real one than the gap without."], "values": {"host_band_gap_eV": 1.77, "stable_charges": [1, 0], "transition_levels": [{"charges": "+1/0", "above_valence_band_eV": 1.76, "below_conduction_band_eV": 0.01, "kind": "shallow donor"}], "formation_energy_with_fermi_level_at_valence_band_top_eV": {"+1": 1.04, "0": 2.8}, "formation_energy_with_fermi_level_in_mid_gap_eV": 1.93, "growth_for_these_energies": {"favours_the_defect": "most", "chemical_potentials_from_elements_at_0_K_eV": {"K": 0.0}, "in_equilibrium_with": ["elemental K"]}, "opposite_growth": {"chemical_potentials_from_elements_at_0_K_eV": {"K": -0.57}, "in_equilibrium_with": ["solid CsSb from the Materials Project"], "adds_to_formation_energy_eV": 0.57}}, "structure": {"cell": {"a": 8.547}, "sites": [["Cs", "4a", 0, 0, 0], ["K", "8c", 0.25, 0.25, 0.25], ["Sb", "4b", 0.5, 0.5, 0.5]], "relaxed_in": "r²SCAN+rVV10", "starting_structure": "a calculated one from the Materials Project"}, "ground_state": {"method": "r²SCAN+rVV10", "program": "our DFT code", "energy_above_hull_meV_per_atom": 0, "magnetic_order": "none"}, "notes_on_the_results": {"notes": ["Aligned by the mean electrostatic potential, HSE06's valence-band top lies 0.20 eV below r²SCAN+rVV10's, and its conduction-band bottom 0.12 eV below r²SCAN+rVV10's, whose gap is 1.69 eV with the supercell's settings. These values leave out spin–orbit coupling, which narrows the ground state's gap by 0.15 eV. Unless it is said below, a deep level stays put while those edges move, so its depth changes by that edge's shift.", "The level (+1/0) is shallow: no deeper state of its electron was found by a search that began in PBEsol, and a hydrogen-like model with a calculated band mass of 0.19 free-electron masses binds it by roughly 0.015 eV.", "At a charge of +1, it has 2 K at 2.94 to 3.14 Å, 1 Cs at 3.13 Å and 2 Sb at 3.29 to 3.36 Å, and one Cs atom has moved 1.2 Å away from it."], "on_the_method": {"known_error": "This sort of defect wasn't checked systematically, but donors' levels deeper than 0.1 eV were 0.4 eV from measured ones on average, and anion vacancies' 0.6 eV; formation energies were 0.5 eV off for Schottky and Frenkel pairs, nearly all in halides, and a like calculation of neutral oxygen vacancies was 0.8 eV off."}}, "run_times": {"this_property": ["Our DFT code, r²SCAN single point, 2 runs (4 atoms): 3 s (4×4×4 k-mesh) and 3 s (6×6×6 k-mesh) on 4 vCPUs (AMD EPYC).", "Our DFT code, r²SCAN single point with band energies, 2 runs (4 atoms, 4×4×4 k-mesh): 3 s (bands at 11 k-points) and 4 s (bands at 32 k-points) on 4 vCPUs (AMD EPYC).", "Our DFT code, HSE06 single point with band energies (4 atoms, 4×4×4 k-mesh, bands at 1 k-point): 14 s on 16 vCPUs (AMD EPYC).", "Our DFT code, r²SCAN single point with band energies (4 atoms, 5×5×5 k-mesh, bands at 4 k-points): 5 s on 4 vCPUs (AMD EPYC).", "Our DFT code, r²SCAN DFPT Γ-point phonons, permittivity and Born charges with their ground state (4 atoms, 5×5×5 k-mesh, further k-points of its own for the field's response): 35 s on 4 vCPUs (AMD EPYC).", "pydefect, finite-size charge corrections, 4 runs: 2 s each on 4 vCPUs (Intel Xeon), summing to 8 s.", "Its runs, timed or not, include those on the perfect crystal, and any on an element, but not those behind its hull of competing phases."]}}